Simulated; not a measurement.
{"formula": "Pd3InSb8", "space_group": "R-3", "property": "plasma frequency and Fermi velocity", "method": {"name": "r²SCAN+rVV10", "program": "The DFT code and BoltzTraP2 26.3.1", "known_error": "In our tests on 28 metals, its plasma frequencies missed the measured ones by 13% in the median and were mostly too high, most of all in the magnets Fe and FeSn, at 1.7 and 2.6 times the measured."}, "notes": ["BoltzTraP2 interpolated the bands from 926 irreducible k-points. The sums over the Fermi surface are at 300 K, without spin–orbit coupling. The plasma frequency is Drude's, unscreened. All electrons are taken to have one mean free path λ, which isn't calculated. Correlations that make electrons heavier are left out."], "values": {"plasma_frequency_eV": 3.84, "rms_fermi_velocity_1e5_m_per_s": 5.45, "resistivity_times_mean_free_path_1e-16_ohm_m2": 19.2, "lowest_plasma_frequency_eV": 3.78, "highest_plasma_frequency_eV": 3.86, "resistivity_times_mean_free_path_along_best_axis_1e-16_ohm_m2": 19.1, "resistivity_times_mean_free_path_along_worst_axis_1e-16_ohm_m2": 19.3}, "structure": {"cell": {"a": 9.364, "c": 11.553}, "sites": [["Pd", "9d", 0.5, 0, 0.5], ["In", "3b", 0, 0, 0.5], ["Sb", "6c", 0, 0, 0.1258], ["Sb", "18f", 0.0012, 0.2676, 0.6337]], "relaxed_in": "r²SCAN+rVV10", "starting_structure": "a calculated one, made by putting other elements into a structure from the Materials Project or the Crystallography Open Database and relaxing it with the learned potential PET-OMat"}, "ground_state": {"method": "r²SCAN+rVV10", "program": "dft", "energy_above_hull_meV_per_atom": 57, "magnetic_order": "none"}, "notes_on_the_results": {"notes": ["The plasma frequency is 3.86 eV in the ab plane and 3.78 along c, with a root mean square of 3.84. On their own k-mesh, these sums have 0.46 states per eV and atom at the Fermi level.", "The resistivity times λ is 19.1 × 10⁻¹⁶ Ω m² in the ab plane and 19.3 along c, with a harmonic mean of 19.2."]}, "run_times": {"this_property": ["r²SCAN+rVV10 single point with band energies, 7 runs (12 atoms, 175 k-points): from 8 s (bands at 46 k-points) to 48 s (bands at 320 k-points) on 16 vCPUs, summing to 3.1 min.", "BoltzTraP2, band interpolation and Boltzmann transport, 4 runs (12 atoms, 5 bands): from 3 s (46 irreducible k-points) to 5 s (926 irreducible k-points) on 4 vCPUs (Intel Xeon), summing to 14 s.", "Together these used 51 vCPU-minutes."]}}